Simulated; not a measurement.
{"formula": "CaCuP", "space_group": "P6_3/mmc", "property": "point defect", "of": {"defect": "interstitial H"}, "method": {"name": "HSE06 supercell at one k-point, with the atoms held where r²SCAN left them after a search in PBEsol, and corrected for its size", "program": "VASP 6.6.1, with our DFT code for the band gap and the permittivities, and pydefect 0.10.1 for the correction", "known_error": "Hydrogen's levels were 0.09 eV from measured ones on average in eight semiconductors; those tests had no host whose gap r²SCAN closes."}, "notes": ["Charges from +1 to −1 were calculated, in a supercell of 48 atoms whose images lie 10.5 Å apart. There, at one mean-value k-point, away from Γ, VASP relaxed eleven defect structures with PBEsol, and then, with r²SCAN, the best at each charge that the defect held. A relaxation stops, often at its first step in the second functional, once it is predicted to gain under 4 meV more in the first or 8 meV in the second, and that gain is counted. One that runs out of steps may have up to 50 meV left. The size correction (after Kumagai and Oba) uses a static permittivity of 16.1 to 19.3 by axis, from our DFT code's perturbation theory with r²SCAN. That functional gives this crystal next to no gap, so the permittivity is a rough one, from a coarse k-mesh that avoids the points of high symmetry, and with the response to a field in HSE06.", "A shallow level's depth isn't the hybrid's own, since the model takes its mass and permittivity from the study in r²SCAN."], "caution": "Some of these results are doubtful; see the notes after them.", "values": {"host_band_gap_eV": 0.41, "stable_charges": [0, -1], "transition_levels": [{"charges": "0/-1", "above_valence_band_eV": 0.01, "below_conduction_band_eV": 0.4, "kind": "shallow acceptor"}]}, "structure": {"cell": {"a": 4.01, "c": 7.895}, "sites": [["Ca", "2a", 0, 0, 0], ["Cu", "2c", "1/3", "2/3", 0.25], ["P", "2d", "1/3", "2/3", 0.75]], "relaxed_in": "r²SCAN", "starting_structure": "a calculated one from the Materials Project"}, "ground_state": {"method": "r²SCAN", "program": "our DFT code", "energy_above_hull_meV_per_atom": 0, "magnetic_order": "none"}, "notes_on_the_results": {"notes": ["VASP then ran HSE06 on two of the defect's structures and on the perfect cell, with the atoms held. Those are the states that were stable in r²SCAN or might become so, and the hybrid hasn't tested any other charge. The valence-band top is the perfect cell's highest level, moved by r²SCAN's step from its k-point to the true top, and the gap of 0.4 eV is HSE06's by our DFT code.", "As the Fermi level rises through the gap, the defect's charge goes from 0 to −1. (0/−1) is shallow: no deeper state of its hole was found, and a hydrogen-like model with a calculated band mass of 0.23 free-electron masses binds it by roughly 0.011 eV. No positive state was found to be stable in the gap.", "Counting from the valence-band top, the study from r²SCAN's energies, in the same gap, has (0/−1) shallow, about 0.011 eV from the valence-band top by a hydrogen-like model.", "At a charge of −1, it has 1 Cu at 1.61 Å and 3 Ca at 2.23 to 2.27 Å.", "In HSE06 some of the charge is in a band at a charge of 0, so that state is left out.", "These further numbers aren't settled. A state at a charge of 0 isn't counted, since some of the charge is in a band. If it is counted, then by HSE06's own states, at 0 and −1, (0/−1) lies 0.39 eV inside the valence band. The energy of so spread a hole depends on the cell. At its one k-point, the perfect crystal's highest filled level lies 0.62 eV below the valence-band top, and the hole gains up to 0.15 eV by exchange with itself.", "Only its likeliest places were calculated, so a lower one may have been missed. With so narrow a gap in r²SCAN the bands are far from parabolic, so the band mass is rough, and so is a shallow level's depth. Only the nearest neighbours are listed, so longer bonds may be left out.", "In r²SCAN the crystal's bands meet or nearly do, so its step to the valence-band top is rough.", "The remaining notes are on the crystal's structure and ground state.", "The ground state's bands, in r²SCAN, touch or overlap only slightly, and that functional can close a real gap."]}, "run_times": {"this_property": ["Our DFT code, r²SCAN single point (6 atoms, 108 k-points): 5 s on 4 vCPUs (AMD EPYC).", "Our DFT code, HSE06 single point with band energies (6 atoms, 196 k-points, bands at 2 k-points): 32 s on 16 vCPUs (AMD EPYC).", "Our DFT code, r²SCAN single point with band energies (6 atoms, 196 k-points, bands at 4 k-points): 7 s on 4 vCPUs (AMD EPYC).", "Our DFT code, r²SCAN DFPT permittivity and Born charges with their ground state (6 atoms, 108 k-points): 2.4 min on 4 vCPUs (AMD EPYC).", "Our DFT code, HSE06 DFPT permittivity and Born charges with their ground state (6 atoms, 108 k-points): 12 min on 16 vCPUs (AMD EPYC).", "Our DFT code, r²SCAN DFPT Γ-point phonons with their ground state (6 atoms, 108 k-points): 7.9 min on 4 vCPUs (AMD EPYC).", "pydefect, finite-size charge corrections, 12 runs: 2 to 3 s each on 4 vCPUs, summing to 28 s.", "Its runs, timed or not, include those on the perfect crystal, and the semilocal search for the defect's structures."]}}